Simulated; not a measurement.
{"material": "amorphous Hf₉₁Zr₉ oxynitride with 47% N", "family": "amorphous high-κ oxides", "design": {"base": "Hf", "second": "Zr", "second_percent": 9, "third": null, "third_percent": 0, "fourth": null, "fourth_percent": 0, "nitrogen": 47}, "nominal_atomic_percent": {"Hf": 34.74, "N": 29.06, "O": 32.77, "Zr": 3.44}, "method": "One cell of this glass, which learned potentials quenched from the melt and DFT then relaxed. One cell's values scatter about the glass's. Springs kept the hot anions from pairing. So fast a quench leaves more disorder than a real glass has, and the composition may really crystallise or unmix. VASP then calculated the cells in r²SCAN+rVV10 at one k-point, without spin. A cell counts as relaxed if no force is over 0.15 eV/Å. A learned potential proposes how the ions follow a strain or a field, and directions in which it slides are pinned. That can leave one cell's modulus a fifth too high. The moduli are Voigt's averages, an upper bound. Neighbours are counted within 1.32 times the cation's usual distance to its three nearest anions, and their means are over the cations. The mean bond length averages each kind of bond's median. The formation energy is from the elements' crystals and molecules, whose runs had their own cutoff and k-meshes, with no correction. The electrons' responses are plain r²SCAN's. The spectrum is of independent electrons on a finer mesh, with the empty bands raised by HSE06's shift. Tauc's line is fitted where α is 30,000 to 200,000 per cm, and no gap is given where it ends well below the cells' lowest transitions. The index is at 633 nm, from ε∞ in a finite field, with that spectrum's dispersion.", "check_against_measurements": {"summary": "Against measurements on dense films and bulk glasses of oxides and oxynitrides, this method's mean error, and its root-mean-square error in a change, were: density 1% low and 5% (45 cases); Young's modulus 18% low and 21% (29 cases); index 1% high and 3% (34 cases); dielectric constant κ 3% low and 37% (76 cases); Tauc gap 13% low and 23% (31 cases, and 1 with no value). Over amorphous materials of all sorts, they were 1% high and 2% for 50 bond lengths, and 1% high and 13% for 53 coordination numbers. No formation energy or thermal conductivity was compared.", "properties": {"density": {"bar": "met", "least_change_taken_as_resolved": "12%"}, "Young's modulus": {"bar": "missed, with an error in a change of 21% (23% among films), against a bar of 11% and 64% for predicting no change", "least_change_taken_as_resolved": "26%"}, "refractive index": {"bar": "missed, with an error in a change of 4.1% among films, against a bar of 3.5% and 19% for predicting no change", "least_change_taken_as_resolved": "7%"}, "dielectric constant κ": {"bar": "missed, with an error in a change of 37% (45% among films), against a bar of 15% and 90% for predicting no change", "least_change_taken_as_resolved": "57%"}, "Tauc gap": {"bar": "missed, with an error in a change of 23%, against a bar of 9% and 39% for predicting no change", "least_change_taken_as_resolved": "26%"}, "mean bond length": {"bar": "missed, with an error in a change of 2.7% among films, against a bar of 2% and 22% for predicting no change", "least_change_taken_as_resolved": "4%"}, "mean coordination number": {"bar": "missed, with an error in a change of 13% (15% among films), against a bar of 10% and 69% for predicting no change", "least_change_taken_as_resolved": "17%"}}}, "atoms_in_the_cell": {"Hf": 34, "N": 28, "O": 32, "Zr": 3}, "density_g_per_cm3": 9.698, "youngs_modulus_gpa": 160.002, "mean_coordination": 5.865, "mean_bond_length_angstrom": 2.14, "formation_energy_ev_per_atom": -2.741, "static_dielectric_constant": 24.178, "refractive_index": 2.471, "tauc_gap_ev": 3.243, "bulk_modulus_gpa": 158.905, "shear_modulus_gpa": 60.053, "electronic_dielectric_constant": 5.738, "hse06_gap_between_levels_at_gamma_ev": 3.452, "failures": [], "structure_from_the_learned_potential": {"cubic_cell_side_angstrom": 10.747, "positions_angstrom": {"Hf": [[9.841, 3.137, 4.046], [0.058, 0.662, 2.471], [7.504, 4.192, 8.845], [9.047, 6.811, 6.056], [3.729, 5.367, 4.325], [10.503, 5.137, 10.619], [0.035, 10.213, 5.548], [10.562, 0.615, 9.872], [2.453, 0.404, 7.651], [5.364, 9.178, 8.819], [9.932, 2.082, 6.977], [4.856, 10.68, 2.093], [3.312, 6.359, 9.73], [3.251, 8.093, 6.739], [6.593, 6.663, 0.952], [2.249, 8.564, 3.409], [0.763, 8.301, 8.812], [7.634, 8.461, 3.836], [4.941, 10.578, 5.261], [4.857, 4.39, 1.551], [7.843, 2.766, 0.989], [6.739, 2.515, 5.974], [4.104, 3.528, 7.254], [4.639, 1.682, 10.319], [6.055, 6.387, 6.909], [2.689, 2.309, 4.506], [7.772, 0.796, 3.509], [8.341, 7.45, 9.136], [9.753, 8.513, 1.18], [7.116, 5.099, 3.882], [1.802, 3.403, 1.692], [1.87, 3.183, 9.52], [2.429, 9.828, 0.271], [1.208, 5.034, 6.895]], "N": [[7.09, 6.914, 5.095], [8.044, 5.857, 7.62], [3.487, 3.705, 3.021], [8.084, 2.805, 7.449], [4.193, 9.97, 7.256], [9.809, 0.11, 7.618], [1.512, 10.257, 9.2], [6.926, 4.494, 1.804], [9.077, 8.912, 5.319], [3.498, 2.006, 8.622], [4.684, 6.039, 0.441], [6.134, 9.842, 3.555], [6.535, 1.133, 1.596], [0.828, 2.209, 0.306], [9.162, 5.196, 4.274], [6.914, 0.479, 5.632], [9.628, 1.242, 5.018], [10.12, 7.099, 10.321], [2.185, 6.52, 3.849], [8.132, 7.443, 2.148], [0.462, 10.173, 0.888], [1.016, 2.396, 3.349], [4.992, 10.321, 10.538], [9.157, 2.051, 2.393], [2.755, 4.036, 5.779], [2.226, 7.936, 10.297], [0.974, 10.104, 3.789], [4.573, 7.342, 8.332]], "O": [[6.29, 2.893, 10.14], [7.437, 5.909, 10.114], [3.479, 9.1, 1.976], [5.84, 4.432, 5.464], [0.356, 7.798, 2.474], [0.163, 4.721, 1.992], [2.879, 4.679, 8.388], [9.749, 7.939, 7.736], [9.105, 9.492, 10.13], [4.25, 6.541, 5.91], [1.845, 6.899, 7.791], [5.261, 5.918, 3.094], [6.822, 8.367, 10.385], [5.642, 4.571, 8.002], [3.318, 0.941, 1.082], [8.909, 10.089, 2.545], [1.461, 9.242, 6.795], [8.934, 3.893, 10.359], [4.695, 1.934, 6.052], [6.976, 8.327, 7.616], [0.316, 4.528, 8.692], [0.261, 6.362, 5.706], [3.596, 8.965, 4.876], [1.776, 4.938, 0.044], [1.738, 1.09, 5.932], [0.018, 3.642, 5.958], [8.676, 1.264, 10.439], [3.989, 0.834, 3.778], [0.741, 1.942, 8.364], [3.577, 3.298, 0.289], [7.529, 2.911, 4.199], [6.897, 10.66, 8.666]], "Zr": [[7.324, 10.528, 10.63], [8.069, 10.077, 6.97], [0.193, 6.127, 3.507]]}}, "structure_relaxed_by_dft": {"cubic_cell_side_angstrom": 10.746, "positions_angstrom": {"Hf": [[9.839, 3.158, 4.045], [0.06, 0.653, 2.514], [7.514, 4.206, 8.865], [9.04, 6.817, 6.077], [3.793, 5.362, 4.287], [10.487, 5.149, 10.615], [0.05, 10.19, 5.548], [10.55, 0.641, 9.884], [2.433, 0.405, 7.65], [5.349, 9.172, 8.817], [9.938, 2.078, 6.974], [4.85, 10.697, 2.103], [3.283, 6.341, 9.723], [3.25, 8.075, 6.728], [6.564, 6.68, 0.983], [2.295, 8.545, 3.395], [0.757, 8.301, 8.8], [7.609, 8.44, 3.844], [4.916, 10.601, 5.284], [4.894, 4.32, 1.475], [7.874, 2.757, 1.005], [6.728, 2.556, 5.996], [4.096, 3.535, 7.214], [4.597, 1.692, 10.284], [6.045, 6.387, 6.925], [2.684, 2.315, 4.491], [7.782, 0.783, 3.525], [8.327, 7.457, 9.165], [9.772, 8.52, 1.204], [7.129, 5.079, 3.875], [1.796, 3.42, 1.672], [1.85, 3.188, 9.494], [2.41, 9.837, 0.276], [1.218, 5.038, 6.873]], "N": [[7.088, 6.895, 5.116], [8.035, 5.864, 7.661], [3.502, 3.704, 2.981], [8.094, 2.804, 7.449], [4.175, 9.961, 7.261], [9.808, 0.103, 7.632], [1.499, 10.261, 9.207], [6.96, 4.481, 1.815], [9.049, 8.917, 5.317], [3.488, 2.004, 8.593], [4.684, 5.983, 0.401], [6.123, 9.849, 3.579], [6.572, 1.111, 1.632], [0.803, 2.234, 0.28], [9.17, 5.219, 4.294], [6.91, 0.53, 5.621], [9.663, 1.22, 5.01], [10.127, 7.111, 10.318], [2.211, 6.517, 3.881], [8.148, 7.441, 2.145], [0.444, 10.195, 0.895], [1.022, 2.418, 3.327], [4.992, 10.348, 10.541], [9.159, 2.042, 2.409], [2.758, 4.045, 5.747], [2.217, 7.939, 10.301], [0.993, 10.064, 3.793], [4.577, 7.322, 8.318]], "O": [[6.213, 2.956, 10.232], [7.474, 5.908, 10.172], [3.506, 9.094, 1.949], [5.765, 4.411, 5.4], [0.416, 7.799, 2.455], [0.148, 4.741, 1.991], [2.884, 4.669, 8.363], [9.735, 7.937, 7.752], [9.069, 9.468, 10.171], [4.261, 6.527, 5.903], [1.851, 6.891, 7.801], [5.31, 5.943, 3.024], [6.772, 8.352, 10.398], [5.686, 4.512, 7.946], [3.297, 0.947, 1.082], [8.924, 10.073, 2.585], [1.464, 9.238, 6.814], [8.941, 3.87, 10.354], [4.675, 1.918, 6.052], [6.964, 8.332, 7.623], [0.305, 4.537, 8.673], [0.259, 6.371, 5.715], [3.616, 8.956, 4.877], [1.763, 4.966, 0.021], [1.745, 1.078, 5.908], [0.037, 3.633, 5.937], [8.652, 1.262, 10.415], [3.981, 0.837, 3.778], [0.759, 1.93, 8.336], [3.521, 3.284, 0.262], [7.592, 2.933, 4.248], [6.891, 10.656, 8.677]], "Zr": [[7.307, 10.525, 10.654], [8.046, 10.112, 6.974], [0.217, 6.139, 3.508]]}}, "run_times": ["melt and quench on the learned potential PET-MAD-S 1.6 (with VASP's single points, to correct its pressure), 6 runs (97 to 102 atoms): 5,215 to 10,758 s each on 4 vCPUs (AMD EPYC).", "r²SCAN+rVV10 relaxation in VASP, 6 runs (97 to 102 atoms): 355 to 1,666 s each on 16 vCPUs (AMD EPYC, Intel Xeon).", "r²SCAN response to a field in VASP, 4 runs (97 to 102 atoms): 1,143 to 2,655 s each on 16 vCPUs (AMD EPYC, Intel Xeon).", "r²SCAN+rVV10 force constants in VASP, 4 runs (97 to 102 atoms): 353 to 906 s each on 16 vCPUs (AMD EPYC, Intel Xeon).", "r²SCAN+rVV10 elastic constants in VASP, with no result, 2 runs: 1,196 to 1,283 s each on 16 vCPUs (AMD EPYC).", "HSE06 levels in VASP, 4 runs (97 to 102 atoms): 167 to 248 s each on 16 vCPUs (AMD EPYC, Intel Xeon).", "r²SCAN optical spectrum in VASP, 4 runs (97 to 102 atoms): 358 to 947 s each on 16 vCPUs (AMD EPYC, Intel Xeon).", "r²SCAN+rVV10 elastic constants in VASP, 4 runs (97 to 102 atoms): 510 to 1,602 s each on 16 vCPUs (AMD EPYC, Intel Xeon)."]}